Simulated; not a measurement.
{"formula": "Ca(NH2)2", "space_group": "P2_1/c", "property": "refractive index and optical absorption", "method": {"name": "r²SCAN by independent particles, moved to HSE06's gap, without excitons, local fields, phonons or spin–orbit coupling", "program": "dft", "known_error": "In our tests on 54 crystals with direct gaps over 1.2 eV, it missed the refractive index measured below the gap by 3% on average, while Abbe numbers were about a quarter too high, and absorption near the edge was often only half the measured."}, "notes": ["The remaining notes are on the crystal's structure and ground state.", "The gap in r²SCAN is typically 20 to 30% too narrow, by our tests."], "values": {"refractive_index_at_long_wavelengths": 1.66, "electronic_permittivity": 2.75, "refractive_index_at_589_nm": 1.68, "refractive_index_at_589_nm_by_polarisation": {"along b": 1.67, "at 41° from c": 1.67, "at 21° from a": 1.7}, "birefringence_at_long_wavelengths": 0.023, "birefringence_at_589_nm": 0.025, "abbe_number": 42, "onset_of_direct_absorption_at_1_per_μm_eV": 4.42, "onset_above_band_gap_eV": 0.23, "onset_of_direct_absorption_at_10_per_μm_eV": 6.16, "direct_absorption_at_589_nm_per_μm": 0, "efficiency_of_an_ideal_solar_cell_0.5_μm_thick_by_direct_absorption_percent": 0.0}, "structure": {"cell": {"a": 6.344, "b": 7.196, "c": 6.263, "beta": 110.01}, "sites": [["Ca", "4e", 0.2501, 0.122, 0.0024], ["N", "4e", 0.0045, 0.643, 0.2778], ["N", "4e", 0.4729, 0.1144, 0.7512], ["H", "4e", 0.0396, 0.5922, 0.1415], ["H", "4e", 0.1266, 0.7407, 0.3429], ["H", "4e", 0.3909, 0.6838, 0.7603], ["H", "4e", 0.4279, 0.0275, 0.6139]], "relaxed_in": "r²SCAN", "starting_structure": "a calculated one from the Materials Project"}, "ground_state": {"method": "r²SCAN", "program": "dft", "energy_above_hull_meV_per_atom": 0, "magnetic_order": "none"}, "notes_on_the_results": {"notes": ["Every transition is moved up by 0.98 eV, which makes the least direct gap 4.37 eV, as in HSE06. The band gap in HSE06 is 4.19 eV, and without phonons nothing is absorbed between the two.", "The transition across r²SCAN's least direct gap, at Γ, is allowed: its Kane energy 2|p|²/m is 1.47 eV, as a mean over polarisations. That is summed over the 2 transitions within about 0.03 eV of the lowest.", "Some polarisation reaches 1 per μm at 4.39 eV, and at 5.62 eV all of them do, a spread of 1.23 eV. The first polarisation lies at 49° from a and the last at 28° from c, 90° apart.", "Up to 11 eV, the mean ε₂, smoothed, has a peak of 4.0 at 9.1 eV.", "The onsets share the error of HSE06's gap. In our tests on crystals other than halides to which it gave 4 to 6 eV, HSE06 missed 14 measured band gaps by 0.4 eV on average, nearly always too narrow, and 28 edges of absorption by as much, either way."]}, "run_times": {"this_property": ["HSE06 single point with band energies (28 atoms, 3×3×3 k-mesh, bands at 7 k-points): 19 s on 16 vCPUs (AMD EPYC).", "r²SCAN single point with independent-particle optics, 2 runs (28 atoms, 60 k-points): 18 s (1 k-point for the optics, 60 empty bands) and 6.7 min (87 empty bands) on 4 vCPUs (AMD EPYC).", "Together these used 33 vCPU-minutes."]}}